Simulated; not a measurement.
{"formula": "AgPb3Br6Cl2", "space_group": "C2/m", "property": "band gap", "method": {"name": "HSE06, without phonons or spin–orbit coupling", "program": "dft", "known_error": "In our tests HSE06 and r²SCAN disagreed on which magnets are half-metals, as on Co₂MnSi and Co₂FeSi, and we have no test of one spin's gap against measurement."}, "notes": ["HSE06 exaggerates a metal's splitting of the spins, and can make a half-metal of one that really has no such gap, or no moments.", "The calculation keeps the crystal's symmetry, so it could miss a gap that needs orbitals or charges to order, or atoms to pair.", "The remaining notes are on the crystal's structure and ground state.", "Without a U, r²SCAN+rVV10 can turn an insulating oxide or halide with moments into a metal.", "r²SCAN+rVV10 can give a metal moments that are too large, or that the real one lacks, and can choose the wrong order."], "caution": "The crystal's structure or ground state is in some doubt; see the notes after the results.", "structure": {"cell": {"a": 14.326, "b": 8.513, "c": 6.432, "beta": 92.23}, "sites": [["Ag", "2a", 0, 0, 0], ["Pb", "2d", 0, 0.5, 0.5], ["Pb", "4e", 0.25, 0.25, 0], ["Br", "4i", 0.1437, 0, 0.7522], ["Br", "8j", 0.0797, 0.2415, 0.2532], ["Cl", "4i", 0.3255, 0, 0.2609]], "relaxed_in": "r²SCAN+rVV10", "starting_structure": "a calculated one from the Alexandria database"}, "values": {"band_gap_eV": 0.0, "gap_of_one_spin_eV": 3.64, "sizes_of_the_largest_moments_within_atomic_spheres_μB": {"Ag": 0.3, "Br": 0.15}}, "ground_state": {"method": "r²SCAN+rVV10", "program": "dft", "energy_above_hull_meV_per_atom": 88, "band_gap_eV": 0.0, "band_gap_with_spin_orbit_eV": 0.0, "magnetic_order": "ferromagnetic", "kind_of_order_is_decided_in_this_method": false}, "notes_on_the_results": {"notes": ["It is a half-metal in HSE06: the majority spin has a gap of 3.64 eV, with the Fermi level about 0.2 eV above the gap's lower edge.", "In r²SCAN+rVV10 it isn't a half-metal.", "The remaining notes are on the crystal's structure and ground state.", "The magnetic order is undecided, since the lowest states are too close to rank with confidence.", "The ground state's Fermi level lies about 0.4 eV below a gap of about 2.8 eV, with 1 hole between them for every 12 atoms."]}, "run_times": {"this_property": ["HSE06 single point with band energies (12 atoms, 50 k-points, bands at 10 k-points, spin-polarised): 61 s on 32 vCPUs (Intel Xeon).", "PBEsol+U single point (12 atoms, 9 k-points, spin-polarised): 9 s on 4 vCPUs (Intel Xeon).", "HSE06 single point (12 atoms, 50 k-points, spin-polarised): 28 s on 32 vCPUs (Intel Xeon).", "Together these used 48 vCPU-minutes."]}}